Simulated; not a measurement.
{"series": "The resistance of grain boundaries in TiC (rock salt): the misorientation of the (114) twin, on other planes through [1-10]", "what_changes": "the plane's inclination to (114). A member keeps its usual name, which may be another description of the same boundary.", "about": "These values are gathered from the members' own records, and the series may have further members that aren't given here. A pair of members is compared in the methods that have both. The methods disagree on it if two put it in opposite orders, each by more than any stated margin, and it's otherwise too close to tell if one is within that margin. Signs are counted likewise. A percentage is null where the mean size is within the margin. Agreement between methods doesn't show that they're right.", "quantities": [{"quantity": "the specific resistance at 300 K, in fΩ m²", "methods_and_checks": ["Landauer transmission from plane-wave DFT, in r²SCAN, PBEsol and LAK (the meta-GGA of Lebeda, Aschebrock and Kümmel), across one flat, ordered boundary that r²SCAN relaxed from potentials' proposals. The resistance leaves out the perfect crystals' ballistic one. We found no usable measurement of the resistance of a boundary or fault in such a compound. On elemental metals' clean boundaries this method missed its lab check, as in earlier studies, since real polycrystals resisted up to several times as much."], "members": [{"member": "Σ9 (114)[1-10] symmetric tilt boundary, at 0.0°", "r²SCAN": 7.54, "PBEsol": 8.87, "LAK": 6.97}, {"member": "Σ9 (111)/(-1-15)[1-10] asymmetric tilt boundary, at 35.3°", "r²SCAN": 19.8, "PBEsol": 19.7, "LAK": 18.9}], "agreement": {"margin": 0.02, "all methods": {"on_each_member's_sign": {"agree": 2, "disagree": 0}, "on_each_pair's_order": {"agree": 1, "disagree": 0}}, "PBEsol against r²SCAN": {"on_each_member's_sign": {"agree": 2, "disagree": 0}, "on_each_pair's_order": {"agree": 1, "disagree": 0}, "mean_difference": 0.615, "mean_absolute_difference_as_percent_of_the_mean_size": 5.2, "mean_absolute_difference_in_changes_between_members_as_percent_of_their_mean_size": 11.7}, "LAK against r²SCAN": {"on_each_member's_sign": {"agree": 2, "disagree": 0}, "on_each_pair's_order": {"agree": 1, "disagree": 0}, "mean_difference": -0.735, "mean_absolute_difference_as_percent_of_the_mean_size": 5.4, "mean_absolute_difference_in_changes_between_members_as_percent_of_their_mean_size": 2.7}}}]}